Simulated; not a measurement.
{"formula": "Ag2SnTe3", "space_group": "Cmc2_1", "property": "effective masses", "method": {"name": "r²SCAN+rVV10 without spin–orbit coupling or phonons, as the bare bands' conductivity masses, averaged over each edge's carriers at 300 K", "program": "The DFT code and BoltzTraP2 26.3.1", "known_error": "In our tests against HSE06 with spin–orbit coupling, r²SCAN's mean masses were 8% off for the electrons of 12 semiconductors and 13% off for the holes of nine, which were mostly too light."}, "notes": ["A carrier's mass is the harmonic mean over directions.", "The distance to the next band is the least at one k-point, among the states within 0.1 eV of the edge.", "A density-of-states mass gives the effective density of states at 300 K, and can lie under the conductivity mass where a band isn't parabolic.", "Spin–orbit coupling on its heavy atoms can change the masses markedly.", "The remaining notes are on the crystal's structure and ground state.", "The ground state's two gaps alone don't show whether spin–orbit coupling has inverted the bands.", "r²SCAN+rVV10 puts Cu's and Ag's filled d levels too high, so such a compound's gap is typically 0.6 to 1.1 eV too narrow, and can close.", "With spin–orbit coupling a gap in r²SCAN+rVV10 is usually too narrow, unless the bands are inverted, so it needn't be nearer the real one than the gap without."], "caution": "Some of these results are doubtful; see the notes after them.", "values": {"electron_mass_mₑ": 0.07, "electron_masses_by_direction_mₑ": {"along c": 0.051, "along b": 0.083, "along a": 0.089}, "electron_density_of_states_mass_mₑ": 0.061, "effective_density_of_conduction_states_at_300_K_per_cm3": 3.8e+17, "conduction_bottom_at": "Γ", "distance_to_the_next_conduction_band_eV": 0.45, "hole_mass_mₑ": 0.89, "hole_masses_by_direction_mₑ": {"along b": 0.67, "along c": 0.74, "along a": 1.9}, "hole_density_of_states_mass_mₑ": 1.2, "effective_density_of_valence_states_at_300_K_per_cm3": 3.2e+19, "valence_top_at": "Γ", "distance_to_the_next_valence_band_eV": 0.03}, "structure": {"cell": {"a": 13.549, "b": 7.816, "c": 7.472}, "sites": [["Ag", "8b", 0.1654, 0.1611, 0], ["Sn", "4a", 0, 0.3297, 0.4764], ["Te", "4a", 0, 0.3265, 0.8597], ["Te", "8b", 0.1693, 0.17, 0.369]], "relaxed_in": "r²SCAN+rVV10", "starting_structure": "a calculated one from the Open Quantum Materials Database"}, "ground_state": {"method": "r²SCAN+rVV10", "program": "dft", "energy_above_hull_meV_per_atom": 48, "magnetic_order": "none"}, "notes_on_the_results": {"notes": ["Spin–orbit coupling may invert these bands, which would make these masses false.", "The remaining notes are on the crystal's structure and ground state.", "Another structure of this formula, one built by analogy in space group Cc, lies 9 meV per atom below the crystal."]}, "run_times": {"this_property": ["r²SCAN+rVV10 single point with band energies, 6 runs (12 atoms, 72 k-points): from 13 s (bands at 32 k-points) to 47 s (bands at 320 k-points) on 16 vCPUs (AMD EPYC), summing to 3.5 min.", "BoltzTraP2, band interpolation and Boltzmann transport (12 atoms, 6 bands, 623 irreducible k-points): 12 s on 4 vCPUs (AMD EPYC).", "Together these used 56 vCPU-minutes."]}}